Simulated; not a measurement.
{"formula": "Sc2CoCuSn2", "space_group": "P3m1", "property": "altermagnetism and spin splitting", "method": {"name": "r²SCAN", "program": "dft", "known_error": "Its classing of a given order agreed with a second analysis for all 137 antiferromagnets in our tests, so it is as sure as the calculated order and structure."}, "notes": ["The values leave out spin–orbit coupling.", "The remaining notes are on the crystal's structure and ground state.", "r²SCAN puts the magnetic metals Cr, Fe and Co too low in energy beside many of their compounds, so one that has been made can seem unstable, most of all where that element is among its competing phases.", "A non-collinear magnetic order, of which none was calculated, may be lower.", "r²SCAN can give a metal moments that are too large, or that the real one lacks, and can choose the wrong order."], "caution": "The crystal's structure or ground state is in some doubt; see the notes after the results.", "structure": {"cell": {"a": 4.39, "c": 6.779}, "sites": [["Sc", "1a", 0, 0, 0], ["Sc", "1a", 0, 0, 0.4893], ["Co", "1b", "1/3", "2/3", 0.1793], ["Cu", "1c", "2/3", "1/3", 0.6629], ["Sn", "1b", "1/3", "2/3", 0.7668], ["Sn", "1c", "2/3", "1/3", 0.2598]], "relaxed_in": "r²SCAN", "starting_structure": "a calculated one, made by putting other elements into a structure from the Materials Project or the Crystallography Open Database and relaxing it with the learned potential PET-OMat"}, "values": {"is_altermagnet": false, "largest_spin_moment_within_a_sphere_μB": 1.53}, "ground_state": {"method": "r²SCAN", "program": "dft", "energy_above_hull_meV_per_atom": 41, "magnetic_order": "antiferromagnetic"}, "notes_on_the_results": {"notes": ["In the calculated order, spins are opposed in 2/3 of the Co–Co pairs at 4.39 Å. The real crystal's pattern can be another.", "It isn't an altermagnet, since a translation takes one spin's atoms to the other's, which makes the two spins' bands the same at every k-point. None of the orders that were searched is one.", "The remaining notes are on the crystal's structure and ground state.", "In its magnetic order, a distortion shifts atoms by up to 0.01 Å, which is averaged out in the structure that is given."]}}